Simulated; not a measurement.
{"formula": "ScAl(BO3)2", "space_group": "R-3", "property": "electric field gradients and quadrupole couplings", "method": {"name": "r²SCAN", "program": "dft", "known_error": "In our tests on 74 crystals, 83 quadrupole couplings of various elements lay typically 10% from the measured ones, and within 25% four times in five, though small ones can be far off."}, "notes": ["The gradients are for atoms at rest. Vzz is the tensor's principal value of largest size. A coupling is the size of eQVzz/h, for the isotope's tabulated quadrupole moment Q (Stone, IAEA, INDC(NDS)-0833, 2021).", "The remaining notes are on the crystal's structure and ground state.", "The gap in r²SCAN is typically 20 to 30% too narrow, by our tests."], "structure": {"cell": {"a": 4.603, "c": 14.594}, "sites": [["Sc", "3a", 0, 0, 0], ["Al", "3b", 0, 0, 0.5], ["B", "6c", 0, 0, 0.2425], ["O", "18f", 0.0226, 0.3097, 0.2443]], "relaxed_in": "r²SCAN", "starting_structure": "a calculated one, made by putting other elements into a structure from the Materials Project or the Crystallography Open Database and relaxing it with the learned potential PET-OMat"}, "values": {"sites": {"Sc": {"Vzz_1e21_V_per_m2": -2.66, "asymmetry": 0.0, "isotope": "45Sc", "quadrupole_coupling_size_MHz": 14.2, "highest_NQR_line_MHz": 3.04}, "Al": {"Vzz_1e21_V_per_m2": -0.32, "asymmetry": 0.0, "Vzz_axis": "along c", "isotope": "27Al", "quadrupole_coupling_size_MHz": 1.14, "highest_NQR_line_MHz": 0.341}, "B": {"Vzz_1e21_V_per_m2": 2.86, "asymmetry": 0.0, "isotope": "11B", "quadrupole_coupling_size_MHz": 2.81, "highest_NQR_line_MHz": 1.4}, "O": {"Vzz_1e21_V_per_m2": -6.7, "asymmetry": 0.75, "isotope": "17O", "quadrupole_coupling_size_MHz": 4.15, "highest_NQR_line_MHz": 1.14}}}, "ground_state": {"method": "r²SCAN", "program": "dft", "energy_above_hull_meV_per_atom": 2, "magnetic_order": "none"}, "notes_on_the_results": {"notes": ["By Löwdin's projections, Al's p orbital along the axis of Vzz holds 0.43 electrons, and the two across it 0.40 each on average. These counts move charge from anions to cations, so they compare only between sites with like neighbours, and to about 0.03 electron. In our tests an imbalance of under 0.2 electron followed the gradient poorly."]}, "run_times": {"this_property": ["r²SCAN single point with electric field gradients (10 atoms, 448 k-points): 7 s on 4 vCPUs (AMD EPYC).", "r²SCAN single point (10 atoms, 448 k-points): 10 s on 4 vCPUs (AMD EPYC).", "Together these used 68 vCPU-seconds."]}}